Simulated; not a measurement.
{"material": "amorphous SiO₂/largely crystalline HfO₂ with an oxide layer of Ga, at 3.6×10¹⁴ cations/cm²", "family": "thinner and thicker dipole layers between amorphous silica and largely crystalline hafnia", "design": {"dopant": "Ga", "codopant": null, "share": 50, "cations": 4}, "added_cations_1e14_per_cm2": {"Ga": 3.63}, "method": "Learned potentials made this structure. NEP89 quenched the two films, and PET-MAD relaxed them, and then, with every mass set to 25 u, melted the middle of the stack at 5000 K, held it at 3200 K for 4.5 ps, cooled it to 1400 K in 9 ps and then to 100 K, and relaxed it. r²SCAN at 500 eV (PAW, Γ point, dipole correction) then relaxed it for up to 12 steps, towards 0.12 eV/Å. Atoms tagged 0 stayed where the potentials put them, and those tagged 2 moved as one body. The undoped stacks' and crystalline oxides' values were calculated beforehand in the DFT code, with the same PAW files. A threshold shift is the vacuum step of a blank, which is the same stack with a layer of HfO₂, less this stack's. The blank's layer has as many cations as this one. What HSE06 adds to the blank is taken from a blank with eight. No cell was tested for whether bonds still join the silica to the hafnia.", "check_against_measurements": "At this dose the method failed its check. With La, Al and Y, mean shifts from the blank were 0.165 V off, where predicting no shift gives 0.166, though the three came out in the measured order. From the stack with no layer, which wasn't the check's zero, they were 0.05 V off. The measured values were interpolated or scaled from other doses, and the other elements and quantities are unchecked at this one. No measured shift was compared for Ga.", "limits": "There is no silicon channel, gate metal or fixed charge, and the layer was put at the interface by hand. The potentials have no explicit long-range electrostatics. PET-MAD's energies favour large dipoles more than r²SCAN's do, so it probably exaggerates differences between layers. The slab's free faces can set its gap. The melt's height is fixed by an assumed volume for each oxide, which the added thickness mostly repeats.", "note": "This is one small glass. Its step scatters from glass to glass by 0.6 to 1.2 V, depending on the layer, so only the mean of many is a prediction. A state's shares are as the DFT code divides it among the atoms, and another division would give other shares.", "zero_of_the_shifts": "The blank only adds HfO₂ to HfO₂, which should shift nothing, yet its vacuum step lies 0.21 ± 0.05 V from that of the stack with no layer, for an unknown cause. So the zero of these shifts is unsure by about that much, and those from the blank were mostly more negative than the measured ones.", "threshold_shift_of_all_cells_V": {"mean": 0.1, "standard_error": 0.074, "cells": 126, "mean_from_the_stack_with_no_layer": 0.311}, "r2SCAN": {"vacuum_step_hafnia_less_silica_eV": -1.51, "slab_gap_eV": 4.239, "highest_filled_state_shares": {"Si": 0.0, "O": 0.95, "Hf": 0.04, "Ga": 0.01}, "lowest_empty_state_shares": {"Si": 0.01, "O": 0.48, "Hf": 0.45, "Ga": 0.06}, "threshold_shift_V": 0.843, "largest_force_left_eV_per_angstrom": 0.089, "dopants": {"Ga": {"effective_coordination_number": 4.66, "oxygen_bond_angstrom": 1.933, "share_of_its_oxygens_on_Si": 0.35, "share_of_its_oxygens_on_Hf": 0.88}}, "Si_O_Si_bridges": 40, "oxygens_on_one_Si": 16, "O_O_bonds": 0}, "structure_from_the_learned_potentials": {"cell_angstrom": [10.5, 10.5, 28.0], "elements": "Si O Si O O O O O O Si O O Si O O O Si O O O Si O O O Si O O O O O Si O Si Si Si Si Si Si O O O O O Si Si O O O Si O O Si O Si Si O O Si O Si O O O O Si O O O O O Si O O O O Hf O O O O Hf O O Hf O Hf Hf O O O O O Hf O Hf O Hf O Hf Hf Hf O Hf O Hf O Hf O Hf O O Hf O O Hf O Hf O O O O O O Hf Hf Hf Hf O O O O Hf O O O O O O O O O Hf O O O O Ga Ga O O Ga O O Ga", "tags": "1101011001111011100000001111101011110001110010010010100110011011100100011222211212221212111121121112121222112221121122111211122112222222111122121111111111", "positions_angstrom": [[6.846, 5.004, 11.05], [4.638, 4.2, 15.549], [9.562, 9.841, 6.694], [0.143, 8.787, 12.141], [8.583, 8.67, 6.086], [8.252, 4.437, 11.704], [1.418, 4.607, 15.777], [3.155, 3.699, 8.249], [9.185, 4.072, 5.989], [2.76, 4.854, 11.648], [1.507, 0.132, 9.863], [0.126, 1.418, 11.857], [7.519, 7.973, 9.908], [2.905, 9.26, 7.981], [3.721, 9.239, 10.448], [5.734, 5.408, 12.183], [2.383, 9.308, 9.539], [1.441, 1.63, 7.684], [7.373, 2.01, 6.168], [2.531, 6.176, 7.699], [7.741, 3.559, 6.62], [5.068, 5.57, 7.978], [2.299, 7.861, 5.758], [6.284, 1.317, 8.44], [1.416, 1.38, 10.856], [1.412, 2.754, 9.985], [8.974, 8.661, 10.152], [3.179, 6.077, 12.679], [4.422, 1.647, 13.911], [8.574, 0.166, 7.71], [5.82, 0.966, 13.442], [7.752, 3.458, 8.275], [5.075, 9.225, 11.339], [7.039, 2.528, 9.397], [4.753, 6.508, 12.85], [3.107, 2.125, 13.105], [7.122, 0.737, 7.183], [2.515, 6.272, 6.081], [0.587, 4.054, 7.704], [5.362, 0.05, 12.184], [6.208, 3.745, 10.201], [3.346, 5.332, 10.177], [2.121, 0.061, 5.78], [1.067, 1.28, 6.115], [10.252, 8.43, 13.694], [4.037, 5.784, 5.604], [10.129, 0.573, 5.781], [1.273, 8.155, 9.854], [3.575, 5.255, 8.533], [0.416, 9.106, 7.205], [4.864, 6.425, 14.46], [7.108, 8.424, 6.784], [8.887, 9.28, 17.006], [5.492, 5.781, 6.418], [1.964, 9.177, 6.655], [4.963, 7.998, 12.375], [6.393, 8.963, 10.475], [1.657, 3.068, 8.421], [7.347, 8.009, 8.344], [1.836, 4.005, 17.261], [7.226, 6.429, 10.363], [6.373, 9.893, 6.625], [1.183, 4.693, 11.822], [3.421, 3.568, 12.401], [10.382, 8.063, 10.703], [0.985, 2.749, 5.406], [1.237, 5.369, 5.533], [8.072, 1.922, 10.473], [6.233, 7.219, 6.152], [6.572, 4.59, 6.092], [0.334, 4.105, 6.103], [6.561, 0.136, 14.63], [6.374, 6.461, 16.672], [2.36, 8.19, 20.773], [0.596, 3.256, 22.588], [4.108, 7.076, 21.06], [5.854, 5.67, 20.574], [8.703, 8.69, 14.098], [4.109, 1.703, 18.996], [7.613, 0.45, 22.525], [3.152, 5.669, 15.517], [4.104, 3.26, 22.587], [0.603, 0.447, 22.531], [4.102, 1.825, 21.062], [8.951, 1.306, 16.702], [0.608, 7.073, 21.067], [9.732, 5.657, 18.489], [7.6, 3.259, 22.584], [8.796, 4.119, 17.537], [9.241, 6.523, 16.739], [3.654, 9.765, 18.194], [0.679, 7.078, 18.92], [9.351, 4.409, 22.161], [1.03, 9.738, 18.094], [5.719, 5.908, 18.469], [2.347, 0.413, 20.576], [8.653, 2.419, 12.348], [7.807, 5.843, 14.349], [9.53, 0.238, 18.338], [2.35, 4.408, 22.162], [7.462, 2.664, 17.29], [5.852, 2.941, 20.766], [5.573, 0.137, 18.439], [4.101, 5.7, 22.528], [0.598, 1.823, 21.059], [4.115, 8.508, 22.588], [9.028, 4.832, 15.426], [3.269, 4.824, 17.479], [5.853, 4.41, 22.156], [7.608, 8.509, 22.586], [5.859, 8.193, 20.765], [10.021, 5.427, 12.482], [7.353, 3.64, 15.521], [9.351, 5.669, 20.581], [2.365, 8.067, 18.206], [2.495, 2.477, 17.146], [9.361, 9.661, 22.157], [9.362, 8.191, 20.773], [9.672, 3.824, 13.745], [0.545, 9.638, 14.494], [6.488, 9.068, 17.825], [0.613, 8.506, 22.594], [0.042, 6.812, 13.859], [2.303, 0.836, 18.469], [8.406, 10.306, 15.194], [7.604, 1.825, 21.055], [5.861, 9.658, 22.157], [7.646, 6.701, 18.918], [5.663, 1.574, 16.97], [5.856, 0.416, 20.574], [7.599, 5.702, 22.534], [7.608, 7.076, 21.061], [4.105, 0.45, 22.53], [2.35, 2.937, 20.776], [9.357, 0.416, 20.57], [2.345, 5.665, 20.578], [0.47, 1.588, 18.925], [7.617, 1.284, 18.899], [4.107, 7.054, 18.927], [9.218, 1.113, 13.913], [0.602, 5.698, 22.538], [2.36, 9.658, 22.162], [5.884, 3.964, 18.063], [9.35, 2.943, 20.768], [2.72, 1.199, 11.809], [10.002, 6.526, 10.878], [7.755, 7.761, 17.242], [0.544, 0.806, 13.672], [1.858, 1.963, 14.121], [2.657, 7.319, 16.436], [4.456, 3.074, 17.114], [6.842, 2.112, 12.949], [0.735, 4.334, 18.338], [6.231, 5.235, 15.17]]}, "structure_after_r2SCAN": {"cell_angstrom": [10.5, 10.5, 28.0], "elements": "Si O Si O O O O O O Si O O Si O O O Si O O O Si O O O Si O O O O O Si O Si Si Si Si Si Si O O O O O Si Si O O O Si O O Si O Si Si O O Si O Si O O O O Si O O O O O Si O O O O Hf O O O O Hf O O Hf O Hf Hf O O O O O Hf O Hf O Hf O Hf Hf Hf O Hf O Hf O Hf O Hf O O Hf O O Hf O Hf O O O O O O Hf Hf Hf Hf O O O O Hf O O O O O O O O O Hf O O O O Ga Ga O O Ga O O Ga", "tags": "1101011001111011100000001111101011110001110010010010100110011011100100011222211212221212111121121112121222112221121122111211122112222222111122121111111111", "positions_angstrom": [[6.918, 4.966, 11.042], [4.674, 4.094, 15.485], [9.562, 9.841, 6.694], [0.235, 8.757, 12.069], [8.583, 8.67, 6.086], [8.301, 4.392, 11.735], [1.464, 4.515, 15.76], [3.155, 3.699, 8.249], [9.185, 4.072, 5.989], [2.831, 4.818, 11.659], [1.538, 0.087, 9.871], [0.159, 1.386, 11.857], [7.596, 7.885, 9.89], [2.905, 9.26, 7.981], [3.797, 9.204, 10.409], [5.806, 5.481, 12.134], [2.431, 9.278, 9.54], [1.441, 1.63, 7.684], [7.373, 2.01, 6.168], [2.531, 6.176, 7.699], [7.741, 3.559, 6.62], [5.068, 5.57, 7.978], [2.299, 7.861, 5.758], [6.284, 1.317, 8.44], [1.441, 1.352, 10.843], [1.41, 2.728, 9.978], [9.064, 8.548, 10.096], [3.239, 6.027, 12.709], [4.458, 1.57, 13.884], [8.574, 0.166, 7.71], [5.858, 0.91, 13.395], [7.752, 3.458, 8.275], [5.123, 9.181, 11.34], [7.059, 2.51, 9.398], [4.802, 6.514, 12.865], [3.168, 2.108, 13.069], [7.122, 0.737, 7.183], [2.515, 6.272, 6.081], [0.587, 4.054, 7.704], [5.426, 0.065, 12.08], [6.239, 3.711, 10.228], [3.367, 5.333, 10.181], [2.121, 0.061, 5.78], [1.067, 1.28, 6.115], [10.416, 8.417, 13.634], [4.037, 5.784, 5.604], [10.129, 0.573, 5.781], [1.36, 8.086, 9.822], [3.575, 5.255, 8.533], [0.416, 9.106, 7.205], [4.938, 6.363, 14.467], [7.108, 8.424, 6.784], [8.889, 9.117, 16.959], [5.492, 5.781, 6.418], [1.964, 9.177, 6.655], [4.905, 8.041, 12.465], [6.473, 8.8, 10.575], [1.657, 3.068, 8.421], [7.347, 8.009, 8.344], [1.898, 3.904, 17.236], [7.364, 6.32, 10.272], [6.373, 9.893, 6.625], [1.267, 4.603, 11.888], [3.551, 3.533, 12.36], [10.473, 7.979, 10.668], [0.985, 2.749, 5.406], [1.237, 5.369, 5.533], [8.106, 1.9, 10.462], [6.233, 7.219, 6.152], [6.572, 4.59, 6.092], [0.334, 4.105, 6.103], [6.577, 0.011, 14.547], [6.385, 6.311, 16.677], [2.352, 8.012, 20.758], [0.589, 3.079, 22.573], [4.101, 6.898, 21.044], [5.847, 5.492, 20.559], [8.861, 8.663, 14.033], [4.108, 1.537, 18.988], [7.605, 0.272, 22.51], [3.188, 5.588, 15.469], [4.097, 3.083, 22.571], [0.596, 0.27, 22.516], [4.095, 1.648, 21.046], [8.951, 1.145, 16.689], [0.601, 6.896, 21.051], [9.757, 5.488, 18.489], [7.593, 3.081, 22.569], [8.842, 3.923, 17.56], [9.254, 6.347, 16.75], [3.654, 9.62, 18.184], [0.684, 6.923, 18.909], [9.344, 4.231, 22.146], [1.025, 9.592, 18.078], [5.696, 5.738, 18.455], [2.34, 0.235, 20.561], [8.699, 2.368, 12.336], [7.87, 5.717, 14.357], [9.541, 0.07, 18.319], [2.343, 4.23, 22.146], [7.474, 2.514, 17.292], [5.845, 2.763, 20.751], [5.567, -0.015, 18.418], [4.094, 5.522, 22.512], [0.591, 1.645, 21.044], [4.107, 8.331, 22.573], [9.052, 4.666, 15.447], [3.339, 4.717, 17.432], [5.846, 4.232, 22.14], [7.601, 8.331, 22.571], [5.852, 8.015, 20.749], [10.105, 5.382, 12.512], [7.37, 3.512, 15.533], [9.344, 5.491, 20.565], [2.375, 7.924, 18.198], [2.54, 2.366, 17.127], [9.354, 9.484, 22.142], [9.355, 8.013, 20.758], [9.736, 3.749, 13.748], [0.743, 9.61, 14.404], [6.5, 8.929, 17.818], [0.606, 8.328, 22.578], [0.193, 6.799, 13.807], [2.309, 0.694, 18.452], [8.408, 10.204, 15.156], [7.596, 1.647, 21.04], [5.854, 9.48, 22.141], [7.633, 6.542, 18.912], [5.67, 1.424, 16.933], [5.848, 0.238, 20.559], [7.592, 5.524, 22.518], [7.601, 6.898, 21.045], [4.098, 0.272, 22.514], [2.342, 2.759, 20.761], [9.35, 0.238, 20.554], [2.337, 5.487, 20.563], [0.467, 1.427, 18.904], [7.614, 1.132, 18.886], [4.097, 6.907, 18.919], [9.269, 1.045, 13.938], [0.595, 5.52, 22.523], [2.352, 9.481, 22.146], [5.898, 3.802, 18.042], [9.343, 2.766, 20.753], [2.755, 1.191, 11.781], [10.126, 6.438, 10.886], [7.759, 7.606, 17.241], [0.604, 0.811, 13.675], [1.905, 2.004, 14.073], [2.684, 7.205, 16.423], [4.49, 2.937, 17.024], [6.9, 2.064, 12.965], [0.794, 4.207, 18.319], [6.27, 5.129, 15.146]]}, "run_times": ["melt and quench of 2 cells with the learned potential PET-MAD, 64 runs (154 atoms): 1,950 to 4,652 s each on 4 vCPUs (AMD EPYC, Intel Xeon).", "r²SCAN relaxation, 128 runs (154 atoms): 86 to 663 s each on 16 vCPUs (AMD EPYC, Intel Xeon).", "HSE06 single point, 4 runs (154 atoms): 330 to 685 s each on 16 vCPUs (AMD EPYC, Intel Xeon)."]}